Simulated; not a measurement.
{"formula": "CaHf4Pd5", "space_group": "P4/mmm", "property": "relaxed structure and formation energy", "method": {"name": "r²SCAN", "program": "dft", "known_error": "On alloys and other crystals with few anions or none in our tests, it missed measured formation enthalpies by 0.05 eV per atom and volumes by 1.5% on average. Its competing phases and elements may have used any of our builds. Put on one zero, their energies agreed within 0.13 meV per atom in nine of ten, but about one magnetic run in fifty ended in another state."}, "notes": ["A learned potential took the relaxation's first steps, and DFT finished it. No distortion of lower symmetry was looked for, except any that an order of spins or orbitals brings, so the crystal may be unstable against one.", "The values with spin–orbit coupling rest on a further run, with no atom moved. All the others leave it out.", "The hull is built from a list of measured and predicted phases of these elements, in the same method. Most of those were relaxed by a learned potential and then loosely by DFT, which in a few left the potential's cell as it was.", "In our tests the cohesive energies of 22 transition metals missed by 0.4 eV per atom on average, and a compound carries its elements' errors in proportion.", "The states at the Fermi level are averaged over about 0.1 eV.", "A label such as Hf1 counts that element's sites, in the structure's order.", "The formation energy is relative to fcc Ca, hcp Hf and fcc Pd (ferromagnetic in r²SCAN, unlike the real metal; the moments lower that metal by about 10 meV per Pd atom).", "Our list of phases has no other structure of this formula, so none was compared."], "values": {"formation_energy_eV_per_atom": -0.64, "energy_above_hull_meV_per_atom": 53, "cohesive_energy_eV_per_atom": 5.44, "band_gap_eV": 0.0, "states_at_fermi_level_per_eV_per_atom": 0.78, "unenhanced_sommerfeld_coefficient_mJ_per_K2_per_mol_of_atoms": 1.84, "density_g_per_cm3": 11.22, "volume_Å3_per_atom": 19.03, "magnetic_order": "none", "formation_energy_with_spin_orbit_eV_per_atom": -0.642, "band_gap_with_spin_orbit_eV": 0.0, "states_at_fermi_level_with_spin_orbit_per_eV_per_atom": 0.8, "dimensions_of_bonding": 3, "is_polar": false, "nearest_neighbours_Å": {"Hf–Pd": 2.74, "Ca–Pd": 3.22}, "neighbours": {"Ca": "8 Pd at 3.22 Å, 4 Ca at 3.36 Å and 2 Hf at 3.54 Å", "Hf1": "8 Pd (4 at 2.74 and 4 at 2.92 Å), 5 Hf (1 at 3.29 and 4 at 3.36 Å) and 1 Ca at 3.54 Å", "Hf2": "8 Pd at 2.86 Å and 6 Hf (1 at 3.20, 1 at 3.29 and 4 at 3.36 Å)", "Pd1": "8 Hf at 2.86 Å and 6 Pd (2 at 3.20 and 4 at 3.36 Å)", "Pd2": "4 Hf at 2.74 Å, 5 Pd (1 at 3.05 and 4 at 3.36 Å) and 4 Ca at 3.22 Å", "Pd3": "8 Hf (4 at 2.86 and 4 at 2.92 Å) and 6 Pd (1 at 3.05, 1 at 3.20 and 4 at 3.36 Å)"}, "lowest_mixture_of_other_formulas": [{"formula": "HfPd", "space_group": "Cmcm", "share_of_atoms": 0.6, "formation_energy_eV_per_atom": -0.684, "structure_is_from": "the Materials Project"}, {"formula": "CaHfPd2", "space_group": "P4/mmm", "share_of_atoms": 0.4, "formation_energy_eV_per_atom": -0.707, "structure_is_from": "OQMD"}], "energy_above_that_mixture_meV_per_atom": 53}, "structure": {"cell": {"a": 3.36, "c": 16.855}, "sites": [["Ca", "1a", 0, 0, 0], ["Hf", "2g", 0, 0, 0.21], ["Hf", "2g", 0, 0, 0.4051], ["Pd", "1d", 0.5, 0.5, 0.5], ["Pd", "2h", 0.5, 0.5, 0.1293], ["Pd", "2h", 0.5, 0.5, 0.3102]], "relaxed_in": "r²SCAN", "before_relaxation": {"source": "a calculated one from the Alexandria database", "space_group": "P4/mmm", "cell": {"a": 3.375, "c": 16.925}, "sites": [["Ca", "1a", 0, 0, 0], ["Hf", "2g", 0, 0, 0.2107], ["Hf", "2g", 0, 0, 0.4049], ["Pd", "1d", 0.5, 0.5, 0.5], ["Pd", "2h", 0.5, 0.5, 0.1278], ["Pd", "2h", 0.5, 0.5, 0.309]]}}, "notes_on_the_results": {"notes": ["No lower state came from starting with parallel or opposed spins."]}, "run_times": {"relaxation_and_ground_state": ["The learned potential PET-MAD, first guess at the structure, which DFT may not use (10 atoms): 9 s on 4 vCPUs (AMD EPYC).", "r²SCAN single point, 7 runs (10 atoms): from 15 s (256 k-points, light settings) to 42 s (256 k-points, spin-polarised, light settings) on 4 vCPUs (Intel Xeon), summing to 3.1 min.", "r²SCAN single point, 4 runs (20 atoms, 128 k-points, spin-polarised, light settings): 11 to 36 s each on 16 vCPUs, summing to 88 s.", "r²SCAN relaxation (10 atoms, 256 k-points, 8 steps): 22 s on 16 vCPUs (Intel Xeon).", "r²SCAN single point with band energies (10 atoms, 256 k-points, bands at 141 k-points): 17 s on 16 vCPUs (Intel Xeon).", "r²SCAN single point with density of states (10 atoms, 98 k-points, 784-point k-mesh for the density of states): 28 s on 4 vCPUs (Intel Xeon).", "r²SCAN+SOC single point with density of states (10 atoms, 98 k-points, 784-point k-mesh for the density of states): 37 s on 16 vCPUs (Intel Xeon).", "Together these used 59 vCPU-minutes."]}}